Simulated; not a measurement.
{"formula": "Y2Co2Ru", "space_group": "C2/c", "property": "Bader charges", "method": {"name": "r²SCAN, with Bader's analysis of the density", "program": "our DFT code", "known_error": "In our tests on over 100 crystals, our DFT code's and VASP's mean charges of an element differed by 0.01 e in the median, and by about 0.3 e at most, in perchlorates, where our DFT code's match a calculation with all the electrons."}, "notes": ["A Bader charge is not an oxidation state: in a salt it's usually smaller, and in an alloy it also counts how the atoms share the space.", "Our own script averages the atoms' charges, and gives any maximum of the density on a bond between two like atoms of a non-metal or metalloid to those atoms.", "Electrons between the atoms, as in an electride, count as an atom's unless the density has a maximum there.", "The remaining notes are on the crystal's structure and ground state.", "r²SCAN puts the magnetic metals Cr, Fe and Co too low in energy beside many of their compounds, so one that has been made can seem unstable, most of all where that element is among its competing phases.", "r²SCAN can give a metal moments that are too large, or that the real one lacks, and can choose the wrong order."], "caution": "The crystal's structure or ground state is in some doubt; see the notes after the results.", "structure": {"cell": {"a": 8.904, "b": 5.547, "c": 7.654, "beta": 102.45}, "sites": [["Y", "8f", 0.152, 0.1227, 0.1528], ["Co", "8f", 0.1335, 0.3662, 0.5013], ["Ru", "4e", 0, 0.6198, 0.25]], "relaxed_in": "r²SCAN", "starting_structure": "a calculated one from the Alexandria database"}, "values": {"mean_charges_e": {"Y": 1.55, "Co": -0.87, "Ru": -1.38}, "mean_basin_volumes_Å3": {"Y": 15.7, "Co": 18.0, "Ru": 24.8}}, "ground_state": {"method": "r²SCAN", "program": "our DFT code", "energy_above_hull_meV_per_atom": 64, "magnetic_order": "ferromagnetic"}, "notes_on_the_results": {"notes": ["The remaining notes are on the crystal's structure and ground state.", "The ground state leaves out spin–orbit coupling, which is strong on Ru, and can change or remove the moments, and with them the order and any gap."]}, "run_times": {"this_property": ["Our DFT code, r²SCAN single point with Bader charges (10 atoms, 540 k-points, spin-polarised): 57 s on 16 vCPUs (AMD EPYC)."]}}